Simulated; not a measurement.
{"formula": "CaBi", "space_group": "C2/m", "property": "relaxed structure and formation energy", "method": {"name": "r²SCAN+rVV10", "program": "dft"}, "notes": ["A learned potential took the relaxation's first steps, and DFT finished it. No distortion of lower symmetry was looked for, except any that an order of spins or orbitals brings, so the crystal may be unstable against one.", "The values with spin–orbit coupling rest on a further run, with no atom moved. All the others leave it out.", "The hull is built from a list of measured and predicted phases of these elements, in the same method. Most of those were relaxed by a learned potential and then loosely by DFT, which in a few left the potential's cell as it was.", "Without spin–orbit coupling, which lowers free atoms of Tl, Pb, Bi and Po, the cohesive energy is too high.", "The states at the Fermi level are averaged over about 0.1 eV.", "The formation energy is relative to fcc Ca and rhombohedral Bi."], "structure": {"cell": {"a": 12.18, "b": 4.484, "c": 4.809, "beta": 106.26}, "sites": [["Ca", "4i", 0.1227, 0, 0.2918], ["Bi", "4i", 0.388, 0, 0.2346]], "relaxed_in": "r²SCAN+rVV10", "before_relaxation": {"source": "a calculated one from the Alexandria database", "space_group": "C2/m", "cell": {"a": 12.319, "b": 4.543, "c": 4.853, "beta": 107.36}, "sites": [["Ca", "4i", 0.1228, 0, 0.3029], ["Bi", "4i", 0.3859, 0, 0.2225]]}}, "values": {"formation_energy_eV_per_atom": -0.875, "energy_above_hull_meV_per_atom": 62, "cohesive_energy_eV_per_atom": 3.26, "band_gap_eV": 0.0, "states_at_fermi_level_per_eV_per_atom": 0.2, "unenhanced_sommerfeld_coefficient_mJ_per_K2_per_mol_of_atoms": 0.46, "density_g_per_cm3": 6.56, "volume_Å3_per_atom": 31.52, "magnetic_order": "none", "formation_energy_with_spin_orbit_eV_per_atom": -0.867, "band_gap_with_spin_orbit_eV": 0.0, "states_at_fermi_level_with_spin_orbit_per_eV_per_atom": 0.21, "dimensions_of_bonding": 3, "is_polar": false, "nearest_neighbours_Å": {"Bi–Bi": 3.17, "Ca–Bi": 3.22}, "neighbours": {"Ca": "7 Bi at 3.22 to 3.58 Å and 3 Ca (1 at 3.48 and 2 at 3.90 Å)", "Bi": "1 Bi at 3.17 Å and 7 Ca at 3.22 to 3.58 Å"}, "lowest_mixture_of_other_formulas": [{"formula": "Ca11Bi10", "space_group": "I4/mmm", "share_of_atoms": 0.875, "formation_energy_eV_per_atom": -0.98, "structure_is_from": "the Materials Project"}, {"formula": "CaBi2", "space_group": "Cmcm", "share_of_atoms": 0.125, "formation_energy_eV_per_atom": -0.641, "structure_is_from": "the Materials Project"}], "energy_above_that_mixture_meV_per_atom": 62}, "notes_on_the_results": {"notes": ["Another structure of this formula, one built by analogy with a form of CaAs, in space group P6_3/mmc, lies 61 meV per atom below the crystal. That structure has a formation energy of −0.936 eV per atom and 34.2 Å³ per atom, and is listed with 4 atoms in its primitive cell. On its own mesh of k-points, that structure's gap is zero in r²SCAN+rVV10.", "No moments survive from a start with parallel spins.", "Its electrons could fill whole bands, but these overlap the next by at least 1.03 eV."], "on_the_method": {"known_error": "On compounds with a large volume per atom in our tests, it missed measured formation enthalpies by 0.06 eV per atom and volumes by 1.7% on average. Its competing phases and elements may have used any of our builds. Put on one zero, their energies agreed within 0.13 meV per atom in nine of ten, but about one magnetic run in fifty ended in another state."}}, "run_times": {"relaxation_and_ground_state": ["The learned potential PET-MAD, first guess at the structure, which DFT may not use (4 atoms): 13 s on 4 vCPUs (AMD EPYC).", "r²SCAN+rVV10 single point, 3 runs (4 atoms): from 14 s (280 k-points, light settings) to 20 s (280 k-points, spin-polarised, light settings) on 4 vCPUs (Intel Xeon), summing to 52 s.", "r²SCAN+rVV10 relaxation, 2 runs (4 atoms, 6 steps): 7 s (324 k-points) and 23 s (1,750 k-points) on 16 vCPUs (Intel Xeon).", "r²SCAN+rVV10 single point with band energies (4 atoms, 360 k-points, bands at 468 k-points): 7 s on 16 vCPUs (Intel Xeon).", "r²SCAN+rVV10 single point with density of states (4 atoms, 1,296 k-points): 10 s on 16 vCPUs (Intel Xeon).", "r²SCAN+rVV10+SOC single point with density of states (4 atoms, 1,296 k-points): 32 s on 16 vCPUs (Intel Xeon).", "Together these used 25 vCPU-minutes."]}}